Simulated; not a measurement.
{"formula": "BaDy2MnO5", "space_group": "Pnma", "property": "relaxed structure and formation energy", "method": {"name": "r²SCAN+U (U = 1.7 eV on Mn)", "program": "our DFT code", "known_error": "On oxides and halides with a U in our tests, it missed measured formation enthalpies by 0.03 eV per atom and volumes by 1% on average. Its competing phases and elements may have used one too. Put on one zero, their energies agreed within 0.13 meV per atom in nine of ten, but about one magnetic run in fifty ended in another state."}, "notes": ["A learned potential took the relaxation's first steps, and DFT finished it. No distortion of lower symmetry was looked for, except any that an order of spins or orbitals brings, so the crystal may be unstable against one.", "The hull is built from a list of measured and predicted phases of these elements, in the same method. Most of those were relaxed by a learned potential and then loosely by DFT, which in a few left the potential's cell as it was.", "The energies of the metals with a U, and of O₂, F₂ and Cl₂, each have a shift that is fitted to measured formation enthalpies.", "A label such as Dy1 counts that element's sites, in the structure's order.", "The formation energy is relative to bcc Ba, hcp Dy (taken without spin, though weak 5d moments would lower that metal by about 20 meV per atom in r²SCAN with 4f frozen), Mn's fitted energy and O₂'s fitted energy.", "Our list of phases has no other structure of this formula, so none was compared.", "Dy is calculated as trivalent, with its 4f electrons held in the core, so their moment and levels are left out. Its PAW file is pslibrary's, regenerated with an added f projector that was set by agreement with VASP.", "Holding 4f in the core leaves false steps in formation energy from one lanthanide to the next. In our tests against measurement, and relative to La₂O₃, the sesquioxides in plain r²SCAN are bound too weakly by 0.4 eV for each Pr, 0.25 for Nd and 0.1 for Sm, and too strongly by up to 0.1 for Tb to Er and 0.2 for Tm. Gd's and Lu's, with 4f in the valence, are 0.15 and 0.2 too weak on that scale. The steps are smaller in alloys. The energy above the hull mostly cancels these steps. A frozen 4f shell overstates the lanthanides' contraction. In our r²SCAN tests against measured cells, insulators' volumes were typically 2% too large with Pr or Nd and 1 to 2% too small with Dy to Tm, against 0.5% too large with Y, La or Lu.", "In our tests on oxides of divalent Mn or Ni, the gap in r²SCAN with a U was mostly too narrow, by up to 1.8 eV.", "r²SCAN+U can choose the wrong magnetic order, or give one to a crystal that really has none."], "values": {"formation_energy_eV_per_atom": -3.321, "energy_above_hull_meV_per_atom": 0, "band_gap_eV": 1.95, "gap_is_direct": true, "least_direct_gap_eV": 1.95, "density_g_per_cm3": 7.81, "volume_Å3_per_atom": 14.11, "magnetic_order_without_4f_moments": "antiferromagnetic", "kind_of_order_is_decided_in_this_method": true, "net_moment_without_4f_moments_μB_per_formula_unit": 0.0, "dimensions_of_bonding": 3, "is_polar": false, "nearest_neighbours_Å": {"Mn–O": 2.02, "Dy–O": 2.28, "Ba–O": 2.75}, "neighbours": {"Ba": "11 O at 2.75 to 3.33 Å and 1 Mn at 3.23 Å", "Dy1": "7 O at 2.28 to 2.41 Å", "Dy2": "7 O at 2.29 to 2.37 Å and 1 Mn at 3.06 Å", "Mn": "5 O (1 at 2.02, 2 at 2.08 and 2 at 2.14 Å) and 2 Dy at 2.85 and 3.06 Å [MnO₅ square pyramid]", "O1": "1 Mn at 2.02 Å, 2 Dy at 2.32 and 2.41 Å and 3 Ba (1 at 2.75 and 2 at 2.88 Å)", "O2 and O3": "1 Mn at 2.08 to 2.14 Å, 3 Dy at 2.28 to 2.38 Å and 2 Ba at 2.90 to 3.33 Å"}, "shortest_distances_of_other_pairs_Å": {"Dy–Dy": 3.36, "Ba–Dy": 3.52, "Ba–Ba": 3.98}, "lowest_mixture_of_other_formulas": [{"formula": "BaDy2O4", "space_group": "Pnma", "share_of_atoms": 0.389, "formation_energy_eV_per_atom": -3.697, "structure_is_from": "the Materials Project"}, {"formula": "BaMn2O3", "space_group": "Immm", "share_of_atoms": 0.333, "formation_energy_eV_per_atom": -2.311, "structure_is_from": "the Materials Project"}, {"formula": "Dy2O3", "space_group": "Ia-3", "share_of_atoms": 0.278, "formation_energy_eV_per_atom": -4.0, "structure_is_from": "the Materials Project"}], "energy_above_that_mixture_meV_per_atom": -2}, "measured": ["Measured at an unlisted temperature: a = 12.428 Å, b = 5.766 Å and c = 7.143 Å (Müller-Buschbaum and Klüver, Zeitschrift für anorganische und allgemeine Chemie, 1992; COD 2002533). The relaxed volume is 0.7% smaller. In the measured cell, the relaxed fractional coordinates put every atom within 0.04 Å of its measured place.", "Measured: volume 14.22 Å³/atom (diffraction)."], "structure": {"cell": {"a": 12.4, "b": 5.75, "c": 7.126}, "sites": [["Ba", "4c", 0.1006, 0.25, 0.0819], ["Dy", "4c", 0.2066, 0.25, 0.6243], ["Dy", "4c", 0.4257, 0.25, 0.9012], ["Mn", "4c", 0.3479, 0.25, 0.3087], ["O", "4c", 0.3989, 0.25, 0.5786], ["O", "8d", 0.0649, 0.4991, 0.6639], ["O", "8d", 0.2243, -0.0007, 0.3624]], "relaxed_in": "r²SCAN+U (U = 1.7 eV on Mn)", "before_relaxation": {"source": "a measured one from the Crystallography Open Database", "space_group": "Pnma", "cell": {"a": 12.428, "b": 5.766, "c": 7.143}, "sites": [["Ba", "4c", 0.0998, 0.25, 0.0787], ["Dy", "4c", 0.2067, 0.25, 0.6236], ["Dy", "4c", 0.4258, 0.25, 0.8986], ["Mn", "4c", 0.3478, 0.25, 0.3067], ["O", "4c", 0.4, 0.25, 0.58], ["O", "8d", 0.067, 0.502, 0.666], ["O", "8d", 0.225, 0.003, 0.362]]}}, "notes_on_the_results": {"notes": ["Through its 11 O, Ba shares faces with 2 Ba, 6 Dy and 3 Mn, edges with 3 Dy and 1 Mn, and corners with 6 Ba and 5 Dy. Through its 7 O, Dy1 shares faces with 3 Ba, 1 Dy and 1 Mn, edges with 1 Ba, 3 Dy and 2 Mn, and corners with 3 Ba and 4 Dy. Through its 7 O, Dy2 shares faces with 3 Ba and 1 Dy, edges with 2 Ba, 5 Dy and 1 Mn, and corners with 2 Ba and 5 Mn. Through its 5 O, Mn shares faces with 3 Ba and 1 Dy, edges with 1 Ba and 3 Dy, and corners with 5 Dy.", "The relaxed crystal is itself among the listed phases, one from the Materials Project, and the Materials Project or the COD lists a sample in its space group.", "In rougher runs, whose k-points may differ, another magnetic order lies level with the one that is given, and has a gap in r²SCAN+U that is about 0.3 eV wider.", "Occupations of the d shells' natural orbitals, out of 1 for each spin, with U = 1.7 eV on Mn: Mn, majority 0.99 × 3, 0.98, 0.95 and minority 0.13, 0.10, 0.06 × 2, 0.04.", "The band gap is direct, at the zone-boundary point k = (0.5, 0, 0). The valence bands are as high at Γ, to within 0.01 eV. Here k is in the reciprocal axes of the conventional cell."]}, "run_times": {"relaxation_and_ground_state": ["The learned potential PET-OMat, first guess at the structure, which DFT may not use (36 atoms): 8 s on 4 vCPUs (Intel Xeon).", "Our DFT code, r²SCAN+U single point, 7 runs (spin-polarised): from 48 s (72 atoms, 8 k-points, light settings) to 98 s (36 atoms, 16 k-points, light settings) on 4 vCPUs, summing to 7.4 min.", "Our DFT code, r²SCAN+U single point, 11 runs (spin-polarised): from 10 s (36 atoms, 16 k-points, light settings) to 75 s (36 atoms, 80 k-points) on 16 vCPUs (AMD EPYC), summing to 5.9 min.", "Our DFT code, r²SCAN+U single point, 2 runs (spin-polarised): 4 s (72 atoms, 12 k-points, light settings) and 4 s (36 atoms, 80 k-points) on one H100 GPU.", "Our DFT code, r²SCAN+U relaxation (36 atoms, 16 k-points, spin-polarised, 5 steps): 60 s on 4 vCPUs (Intel Xeon 6975P-C).", "Our DFT code, r²SCAN+U single point with band energies (36 atoms, 80 k-points, bands at 58 k-points, spin-polarised): 81 s on 16 vCPUs (AMD EPYC).", "Our DFT code, r²SCAN+U single point with band energies (36 atoms, 80 k-points, bands at 29 k-points, spin-polarised): 7 s on one H100 GPU.", "Together these used 2.5 vCPU-hours and 15 s of an H100."]}}